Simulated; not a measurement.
{"formula": "La2Ru2GaSn", "space_group": "Cm", "property": "plasma frequency and Fermi velocity", "method": {"name": "r²SCAN", "program": "The DFT code and BoltzTraP2 26.3.1", "known_error": "In our tests on 28 metals, its plasma frequencies missed the measured ones by 13% in the median and were mostly too high, most of all in the magnets Fe and FeSn, at 1.7 and 2.6 times the measured."}, "notes": ["BoltzTraP2 interpolated the bands from 1146 irreducible k-points. The sums over the Fermi surface are at 300 K, without spin–orbit coupling. The plasma frequency is Drude's, unscreened. All electrons are taken to have one mean free path λ, which isn't calculated. Correlations that make electrons heavier are left out."], "values": {"plasma_frequency_eV": 3.15, "rms_fermi_velocity_1e5_m_per_s": 3.55, "resistivity_times_mean_free_path_1e-16_ohm_m2": 18.8, "lowest_plasma_frequency_eV": 2.63, "highest_plasma_frequency_eV": 3.69, "resistivity_times_mean_free_path_along_best_axis_1e-16_ohm_m2": 15.0, "resistivity_times_mean_free_path_along_worst_axis_1e-16_ohm_m2": 27.8}, "structure": {"cell": {"a": 11.628, "b": 4.775, "c": 5.125, "beta": 105.2}, "sites": [["La", "2a", 0, 0, 0], ["La", "2a", 0.254, 0, 0.6576], ["Ru", "2a", 0.3088, 0, 0.1692], ["Ru", "2a", 0.9329, 0, 0.4683], ["Ga", "2a", 0.7217, 0, 0.1601], ["Sn", "2a", 0.5381, 0, 0.4997]], "relaxed_in": "r²SCAN", "starting_structure": "a calculated one from the Open Quantum Materials Database"}, "ground_state": {"method": "r²SCAN", "program": "dft", "energy_above_hull_meV_per_atom": 36, "magnetic_order": "none"}, "notes_on_the_results": {"notes": ["The plasma frequency is 3.69 eV at 6° from c, 3.05 along b and 2.63 at 6° from the normal to the bc plane, with a root mean square of 3.15. On their own k-mesh, these sums have 0.69 states per eV and atom at the Fermi level.", "The resistivity times λ is 15.0 × 10⁻¹⁶ Ω m² at 10° from c, 17.6 along b and 27.8 at 10° from the normal to the bc plane, with a harmonic mean of 18.8."]}, "run_times": {"this_property": ["r²SCAN single point with band energies (6 atoms, 360 k-points, bands at 152 k-points): 34 s on 4 vCPUs (AMD EPYC).", "r²SCAN single point with band energies, 4 runs (6 atoms, 360 k-points): from 14 s (bands at 320 k-points) to 22 s (bands at 1,146 k-points) on 16 vCPUs (AMD EPYC), summing to 72 s.", "BoltzTraP2, band interpolation and Boltzmann transport, 3 runs (6 atoms, 4 bands): from 3 s (152 irreducible k-points) to 8 s (1,146 irreducible k-points) on 4 vCPUs (AMD EPYC), summing to 16 s.", "Together these used 23 vCPU-minutes."]}}